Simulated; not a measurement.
{"formula": "HfB2O5", "space_group": "P2_1/c", "property": "the elastic constants, and the bulk, shear and Young's moduli", "method": {"name": "small strains, starting from the crystal as relaxed in vdW-DF2", "program": "VASP 6.6.1", "run_in": "vdW-DF2", "as_run": ["VASP strained the relaxed crystal, in vdW-DF2."], "in_general": "The cell is strained slightly along each independent direction, its atoms are relaxed, and the elastic constants are read from the stresses, in the ground state's own method and magnetic order. The moduli are Hill's means for a dense polycrystal at 0 K. They say how a perfect crystal gives at first, and nothing of when it yields or breaks. Our DFT code, VASP or ABINIT gives the forces and stresses, and our own scripts fit the constants to them. Outside our DFT code they also relax the atoms, and they correct VASP's stress for its cutoff."}, "notes": ["VASP strained the relaxed crystal, in vdW-DF2."], "structure": {"cell": {"a": 4.474, "b": 7.039, "c": 9.135, "beta": 90.75}, "sites": [["Hf", "4e", 0.0014, 0.1127, 0.1706], ["B", "4e", 0.4667, 0.0861, 0.6656], ["B", "4e", 0.472, 0.7301, 0.5763], ["O", "4e", 0.2147, 0.5891, 0.8206], ["O", "4e", 0.2316, 0.5989, 0.5321], ["O", "4e", 0.3072, 0.1553, 0.808], ["O", "4e", 0.3306, 0.604, 0.1503], ["O", "4e", 0.3498, 0.2211, 0.5548]], "relaxed_in": "vdW-DF2", "starting_structure": "a calculated one from the Materials Project"}, "values": {"bulk_modulus_in_GPa": 211, "shear_modulus_in_GPa": 129, "Young's_modulus_in_GPa": 321}, "notes_on_the_results": {"notes": ["Elastic constants in GPa (atoms relaxed under strains of about 1%, x along a and y in the plane of a and b): C₁₁ = 373, C₁₂ = 126, C₁₃ = 96.2, C₂₂ = 411, C₂₃ = 142, C₃₃ = 404, C₄₄ = 138, C₅₅ = 120, C₆₆ = 115, C₁₅ = −22.3, C₂₅ = −0.2, C₃₅ = −19.0, C₄₆ = −8.0.", "A polycrystal, by Hill's mean: bulk modulus 211 GPa, shear modulus 129 GPa, Young's modulus 321 GPa, Poisson's ratio 0.25."]}, "run_times": {"this_calculation": ["The learned potential PET-OMat, finite-difference Hessian to precondition DFT's relaxation, 9 runs (32 atoms): 14 to 22 s each on 4 vCPUs (AMD EPYC), summing to 2.6 min.", "VASP, vdW-DF2 relaxation in a fixed cell for the elastic constants, 9 runs (32 atoms, 72 k-points): from 7.7 min (4 steps) to 21 min (5 steps) on 32 vCPUs (AMD EPYC), summing to 1.9 h.", "Together these used 61 vCPU-hours."]}}